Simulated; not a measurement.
{"formula": "La4SnSiTe2", "space_group": "P2/m", "property": "plasma frequency and Fermi velocity", "method": {"name": "r²SCAN+rVV10", "program": "The DFT code and BoltzTraP2 26.3.1", "known_error": "In our tests on 28 metals, its plasma frequencies missed the measured ones by 13% in the median and were mostly too high, most of all in the magnets Fe and FeSn, at 1.7 and 2.6 times the measured."}, "notes": ["BoltzTraP2 interpolated the bands from 1584 irreducible k-points. The sums over the Fermi surface are at 300 K, without spin–orbit coupling. The plasma frequency is Drude's, unscreened. All electrons are taken to have one mean free path λ, which isn't calculated. Correlations that make electrons heavier are left out."], "caution": "Some of these results are doubtful; see the notes after them.", "values": {"plasma_frequency_eV": 1.1, "rms_fermi_velocity_1e5_m_per_s": 3.44, "resistivity_times_mean_free_path_1e-16_ohm_m2": 151, "lowest_plasma_frequency_eV": 0.98, "highest_plasma_frequency_eV": 1.21, "resistivity_times_mean_free_path_along_best_axis_1e-16_ohm_m2": 136, "resistivity_times_mean_free_path_along_worst_axis_1e-16_ohm_m2": 179}, "structure": {"cell": {"a": 7.903, "b": 4.533, "c": 7.97, "beta": 109.13}, "sites": [["La", "2m", 0.2652, 0, 0.7721], ["La", "2n", 0.2535, 0.5, 0.2345], ["Sn", "1a", 0, 0, 0], ["Si", "1e", 0.5, 0.5, 0], ["Te", "1f", 0, 0.5, 0.5], ["Te", "1g", 0.5, 0, 0.5]], "relaxed_in": "r²SCAN+rVV10", "starting_structure": "a calculated one from the Alexandria database"}, "ground_state": {"method": "r²SCAN+rVV10", "program": "dft", "energy_above_hull_meV_per_atom": 37, "magnetic_order": "none"}, "notes_on_the_results": {"notes": ["The plasma frequency is 1.21 eV at 14° from a, 1.09 along b and 0.98 at 14° from the normal to the ab plane, with a root mean square of 1.10. On their own k-mesh, these sums have 0.13 states per eV and atom at the Fermi level.", "The resistivity times λ is 136 × 10⁻¹⁶ Ω m² at 8° from a, 145 along b and 179 at 8° from the normal to the ab plane, with a harmonic mean of 151.", "In this method it has few carriers, whose number rests on a slight overlap of the bands, so these figures are only rough."]}, "run_times": {"this_property": ["r²SCAN+rVV10 single point with band energies, 7 runs (8 atoms, 168 k-points): from 13 s (bands at 78 k-points) to 49 s (bands at 1,584 k-points) on 16 vCPUs (AMD EPYC), summing to 2.6 min.", "BoltzTraP2, band interpolation and Boltzmann transport, 4 runs (8 atoms, 7 bands): from 3 s (225 irreducible k-points) to 12 s (1,584 irreducible k-points) on 4 vCPUs, summing to 25 s.", "Together these used 43 vCPU-minutes."]}}